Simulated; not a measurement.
{"formula": "Ta5WMo4", "space_group": "P4/mmm", "property": "optical response and colour of a metal", "method": {"name": "r²SCAN", "program": "dft", "known_error": "In our tests on 21 metals, its reflectance near 633 nm missed the measured one by 4 percentage points in the median, but by 19 to 28 in copper, TiN and AuAl₂, and in an earlier test by 38 in VN."}, "notes": ["The spectrum is that of independent particles, without local fields or spin–orbit coupling. The free electrons' damping isn't calculated, but taken as 0.1 eV. The transitions between bands are smeared by 0.1 eV, and their lifetimes, which would smooth peaks and dips, are left out.", "A reflectance is a flat surface's at normal incidence, and the colour is that of its mirror reflection in daylight. They and ε are means over polarisations. The film is free-standing and has that mean ε, and the sunlight is AM1.5G. The sphere is far smaller than the wavelength, and a value for a range is a mean over photon energy. The dip is the lowest clear local minimum from 390 to 750 nm, and its place is only rough.", "The lowest plasmon is taken as the first energy at which ε₁ rises through zero with an ε₂ under 2, or under 5 if that zero is sharp. The strongest peak of energy loss can lie far higher. Over 8 eV ε₁ often grazes zero, so the plasmon can be many eV wide, and another zero could have counted. Its energy hasn't been tested against measurement."], "values": {"unscreened_plasma_energy_of_free_electrons_eV": 7.66, "least_unscreened_plasma_energy_over_polarisations_eV": 7.23, "polarisation_of_plasmon_and_onset": "none, as they are those of the mean ε", "lowest_plasmon_eV": 14.94, "interband_onset_eV": null, "reflectance_percent": {"450 nm": 49, "550 nm": 49, "633 nm": 54, "650 nm": 55}, "permittivity_at_633_nm": {"ε1": -2.9, "ε2": 16}, "dip_in_reflectance": {"wavelength_nm": 480, "reflectance_percent": 47}, "interband_ε2": {"0.5 eV": 43, "0.75 eV": 31, "1 eV": 26, "1.25 eV": 27, "1.5 eV": 22, "2 eV": 15, "3 eV": 19, "5 eV": 19}, "plasmonic_quality_−ε1/ε2_at_633_nm": 0.19, "colour_CIELAB": {"L*": 76, "a*": 3, "b*": 1, "C*": 3}, "sunlight_absorbed_by_an_opaque_piece_percent": 34, "daylight_through_a_10_nm_film_percent": 27, "width_of_hyperbolic_range_eV": 0.0, "absorption_of_a_small_sphere_in_water_um2_per_um3": {"400 to 700 nm": 14, "700 to 1350 nm": 4.2}, "mean_interband_ε2_from_800_to_2500_nm": 29}, "structure": {"cell": {"a": 3.216, "c": 16.114}, "sites": [["Ta", "1a", 0, 0, 0], ["Ta", "2g", 0, 0, 0.1996], ["Ta", "2g", 0, 0, 0.3992], ["W", "1d", 0.5, 0.5, 0.5], ["Mo", "2h", 0.5, 0.5, 0.0999], ["Mo", "2h", 0.5, 0.5, 0.2998]], "relaxed_in": "r²SCAN", "starting_structure": "a calculated one from the Alexandria database"}, "ground_state": {"method": "r²SCAN", "program": "dft", "energy_above_hull_meV_per_atom": 6, "magnetic_order": "none"}, "notes_on_the_results": {"notes": ["The free electrons' plasma energy is 7.66 eV (7.9 across c and 7.2 along c). The mean ε₁ first rises through zero at 2.15 eV, but with an ε₂ of 16 that is too damped to count as a plasmon. The lowest zero that is sharp, or has little loss, is the plasmon at 14.94 eV.", "Up to 8 eV, the mean ε₂ of the transitions between bands has a local peak of 21 at 4.3 eV. It is already over 1 at 0.3 eV, the lowest energy that is looked at, so no onset is given. A clear window, in which it stays under 1 just above the plasmon, is looked for only where the plasmon lies under 5 eV.", "The absorption of a small sphere of it in water has no strong, clear peak between 0.5 and 5 eV, but rises to 29 μm² per μm³ by 5 eV. The sphere's plasmon needs ε₁ near −3.5 and a small ε₂."]}, "run_times": {"this_property": ["r²SCAN single point with independent-particle optics (10 atoms, 392 k-points, 170 bands, k·p interpolation between the k-points): 2.6 min on 4 vCPUs (AMD EPYC)."]}}